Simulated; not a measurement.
{"formula": "EuGa2Te4", "space_group": "Cccm", "property": "altermagnetism and spin splitting", "method": {"name": "r²SCAN+rVV10", "program": "dft", "known_error": "Its classing of a given order agreed with a second analysis for all 137 antiferromagnets in our tests, so it is as sure as the calculated order and structure."}, "notes": ["These values belong to the calculated collinear order, which may well not be the real one, and another order would have others.", "The values leave out spin–orbit coupling.", "The remaining notes are on the crystal's structure and ground state.", "r²SCAN can make the volume of a compound of divalent Eu 5% too small."], "caution": "The crystal's structure or ground state is in some doubt; see the notes after the results.", "values": {"is_altermagnet": false, "largest_spin_moment_within_a_sphere_μB": 6.91}, "structure": {"cell": {"a": 6.726, "b": 11.493, "c": 11.546}, "sites": [["Eu", "4a", 0, 0, 0.25], ["Ga", "8l", 0.0014, 0.2591, 0], ["Te", "8k", 0.25, 0.25, 0.1768], ["Te", "8l", 0.2359, 0.9264, 0]], "relaxed_in": "r²SCAN+rVV10", "starting_structure": "a calculated one from the Materials Project"}, "ground_state": {"method": "r²SCAN+rVV10", "program": "dft", "energy_above_hull_meV_per_atom": 0, "magnetic_order": "antiferromagnetic", "kind_of_order_is_decided_in_this_method": false}, "notes_on_the_results": {"notes": ["In the calculated order, spins are opposed in all of the Eu–Eu pairs at 5.77 Å and in all at 6.66 Å. The real crystal's pattern can be another.", "It isn't an altermagnet, since a translation takes one spin's atoms to the other's, which makes the two spins' bands the same at every k-point. None of the orders that were searched is one.", "The remaining notes are on the crystal's structure and ground state.", "Learned potentials relaxed some other structures of this formula and put them higher, and DFT didn't calculate them, so one may still be lower.", "The magnetic order is undecided, since the lowest states are too close to rank with confidence.", "r²SCAN puts europium's filled 4f states too high, which often closes a gap. In that functional the crystal's electrons nearly fill whole bands, so the real one may well be a semiconductor.", "Spin–orbit coupling takes the ground state's density of states at the Fermi level from 0.23 to 0.00 per eV per atom.", "r²SCAN+rVV10 can choose the wrong magnetic order in a metal."]}}